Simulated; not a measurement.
{"formula": "KNp2S4", "space_group": "P2/m", "property": "plasma frequency and Fermi velocity", "method": {"name": "r²SCAN+rVV10", "program": "The DFT code and BoltzTraP2 26.3.1", "known_error": "In our tests on 28 metals, its plasma frequencies missed the measured ones by 13% in the median and were mostly too high, most of all in the magnets Fe and FeSn, at 1.7 and 2.6 times the measured."}, "notes": ["BoltzTraP2 interpolated the bands from 722 irreducible k-points. The sums over the Fermi surface are at 300 K, without spin–orbit coupling. The plasma frequency is Drude's, unscreened. All electrons are taken to have one mean free path λ, which isn't calculated. Correlations that make electrons heavier are left out.", "In reality an actinide's 5f bands are much changed by spin–orbit coupling and by correlation, which are left out, so these figures are only a rough guide wherever those bands reach the Fermi level.", "These are the figures of the magnetic order that is given, and can change much with that order.", "The remaining notes are on the crystal's structure and ground state.", "A partly filled 5f shell has several states in r²SCAN, and a calculation can end in one that is up to 0.1 eV per atom above the lowest, with another gap and another ranking of the magnetic orders.", "The ground state's moments on neptunium are the spins alone, without the orbital moments that spin–orbit coupling brings. The real moments on neptunium, and their order, may be quite different, or they may vanish.", "r²SCAN puts the filled 5f levels of neptunium too high and the empty ones too low, which can close a gap, and then makes its magnetic order unreliable.", "r²SCAN+rVV10 can give a metal moments that are too large, or that the real one lacks, and can choose the wrong order."], "caution": "Some of these results are doubtful; see the notes after them.", "structure": {"cell": {"a": 7.026, "b": 4.079, "c": 7.726, "beta": 107.71}, "sites": [["K", "1a", 0, 0, 0], ["Np", "1f", 0, 0.5, 0.5], ["Np", "1g", 0.5, 0, 0.5], ["S", "2m", 0.2246, 0, 0.6928], ["S", "2n", 0.2601, 0.5, 0.3023]], "relaxed_in": "r²SCAN+rVV10", "starting_structure": "a calculated one from the Alexandria database"}, "values": {"plasma_frequency_eV": 0.86, "rms_fermi_velocity_1e5_m_per_s": 2.04, "resistivity_times_mean_free_path_1e-16_ohm_m2": 145, "lowest_plasma_frequency_eV": 0.05, "highest_plasma_frequency_eV": 1.32, "resistivity_times_mean_free_path_along_best_axis_1e-16_ohm_m2": 69.1, "resistivity_times_mean_free_path_along_worst_axis_1e-16_ohm_m2": null, "spin_polarisation_of_current_percent": 100}, "ground_state": {"method": "r²SCAN+rVV10", "program": "dft", "energy_above_hull_meV_per_atom": 54, "magnetic_order": "ferromagnetic", "kind_of_order_is_decided_in_this_method": false}, "notes_on_the_results": {"notes": ["The plasma frequency is 1.32 eV along b, 0.71 along a and 0.05 normal to the ab plane, with a root mean square of 0.86.", "The resistivity times λ is 69.1 × 10⁻¹⁶ Ω m² along b, 164 along a and 20000 normal to the ab plane, with a harmonic mean of 145. A product of over 999 isn't given as a value, since it is only rough, and the k-mesh's noise can make it far too low.", "The mean plasma frequency is 0.86 eV for the majority spin and 0.00 eV for the minority spin, which add in squares. In these sums the two spins have 0.21 and 0.00 states per eV and atom. With one relaxation time, the current's spin polarisation is 100%, in favour of the majority spin.", "A plasma frequency under 0.2 eV may be mostly the k-mesh's noise.", "In this method it has few carriers, whose number rests on a slight overlap of the bands, so these figures are only rough.", "The remaining notes are on the crystal's structure and ground state.", "The magnetic order is undecided, since the lowest states are too close to rank with confidence."]}, "run_times": {"this_property": ["r²SCAN+rVV10 single point with band energies, 5 runs (7 atoms, 504 k-points, spin-polarised): from 4.1 min to 6.5 min (both of those: bands at 320 k-points) on 16 vCPUs (Intel Xeon), summing to 25 min.", "BoltzTraP2, band interpolation and Boltzmann transport, 3 runs (7 atoms, 4 bands): from 3 s (100 irreducible k-points) to 5 s (722 irreducible k-points) on 4 vCPUs (AMD EPYC), summing to 11 s.", "Together these used 6.8 vCPU-hours."]}}